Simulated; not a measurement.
{"material": "amorphous SiO₂/largely crystalline HfO₂ with an oxide layer of 75% Y and 25% Rb", "family": "dipole layers between amorphous silica and largely crystalline hafnia", "design": {"dopant": "Y", "codopant": "Rb", "share": 25}, "added_cations_1e14_per_cm2": {"Rb": 1.81, "Y": 5.44}, "method": "Learned potentials made this structure. NEP89 quenched the two films, and PET-MAD relaxed them, and then, with every mass set to 25 u, melted the middle of the stack at 5000 K, held it at 3200 K for 4.5 ps, cooled it to 1400 K in 9 ps and then to 100 K, and relaxed it. r²SCAN at 500 eV (PAW, Γ point, dipole correction) then relaxed it for up to 12 steps, towards 0.12 eV/Å. Atoms tagged 0 stayed where the potentials put them, and those tagged 2 moved as one body. The undoped stacks' and crystalline oxides' values were calculated beforehand in the DFT code, with the same PAW files. A threshold shift is the vacuum step of a blank, which is the same stack with a layer of HfO₂, less this stack's.", "check_against_measurements": "This method missed its check: for six elements, differences between mean shifts were 0.32 V off, where 0.25 was allowed and predicting no change gives 0.44. That supports a large change's direction, and not its size. The other quantities are unchecked. No measured shift was compared for Rb. Measured with Y alone, in other stacks: −0.14 V for 0.1 nm of its oxide, and −0.22 V for 0.7 nm (Zheng et al., IEEE Transactions on Electron Devices, 2022).", "limits": "There is no silicon channel, gate metal or fixed charge, and the layer was put at the interface by hand. The potentials have no explicit long-range electrostatics. PET-MAD's energies favour large dipoles more than r²SCAN's do, so it probably exaggerates differences between layers. The slab's free faces can set its gap. The melt's height is fixed by an assumed volume for each oxide, which the added thickness mostly repeats.", "note": "This is one small glass. Its step scatters from glass to glass by 0.6 to 1.2 V, depending on the layer, so only the mean of many is a prediction. A state's shares are as the DFT code divides it among the atoms, and another division would give other shares.", "zero_of_the_shifts": "The blank only adds HfO₂ to HfO₂, which should shift nothing, yet its vacuum step lies 0.26 ± 0.05 V from that of the stack with no layer, for an unknown cause. So the zero of these shifts is unsure by about that much, and those from the blank were mostly more negative than the measured ones.", "threshold_shift_of_all_cells_V": {"mean": -1.014, "standard_error": 0.09, "cells": 125, "mean_from_the_stack_with_no_layer": -0.749}, "r2SCAN": {"vacuum_step_hafnia_less_silica_eV": 1.815, "slab_gap_eV": 1.575, "highest_filled_state_shares": {"O": 0.95, "Si": 0.0, "Hf": 0.05, "Y": 0.0, "Rb": 0.0}, "lowest_empty_state_shares": {"O": 0.53, "Si": 0.46, "Hf": 0.0, "Y": 0.0, "Rb": 0.0}, "threshold_shift_V": -3.365, "largest_force_left_eV_per_angstrom": 0.097, "dopants": {"Rb": {"effective_coordination_number": 6.01, "oxygen_bond_angstrom": 3.0, "share_of_its_oxygens_on_Si": 0.75, "share_of_its_oxygens_on_Hf": 0.33}, "Y": {"effective_coordination_number": 5.08, "oxygen_bond_angstrom": 2.228, "share_of_its_oxygens_on_Si": 0.36, "share_of_its_oxygens_on_Hf": 0.6}}, "Si_O_Si_bridges": 43, "oxygens_on_one_Si": 9, "O_O_bonds": 0}, "structure_from_the_learned_potentials": {"cell_angstrom": [10.5, 10.5, 29.0], "elements": "O O Si O O O O O O O Si O O O Si Si O O Si Si O O Si Si O O Si O Si Si O Si Si Si Si Si O Si Si O Si O Si O O O O O Si O O O O O O Si O O O O O O O Si O O Si O O O O O Hf O O Hf O O O O O Hf Hf Hf O Hf O O O O Hf O O O Hf O O Hf Hf O O O O O O O Hf O O O Hf Hf Hf O O O O O O O O Hf O O O Hf Hf Hf O Hf O Hf O O Hf O O O O Hf Hf Hf O O O Y O Y O Rb O Y Y Rb O Y O O Y O O O", "tags": "010111010010110100001001011111000111000000000101000011110111110111111000211212212211112222212211112211211212211121122121221121121222211211221221111111111111111111", "positions_angstrom": [[8.918, 8.432, 8.217], [3.736, 7.805, 13.575], [9.775, 1.052, 6.983], [7.868, 10.162, 9.954], [1.644, 8.78, 12.136], [5.604, 0.766, 10.898], [4.837, 8.443, 7.815], [9.686, 6.59, 12.728], [6.283, 1.078, 8.431], [0.777, 1.049, 6.396], [6.707, 7.886, 11.865], [5.702, 6.305, 5.386], [10.118, 8.854, 10.448], [4.979, 6.565, 9.78], [7.134, 6.383, 6.259], [2.848, 9.083, 13.247], [3.78, 4.45, 5.132], [2.109, 9.531, 5.271], [1.842, 8.138, 6.112], [5.511, 2.351, 7.785], [7.197, 8.41, 13.282], [2.535, 3.349, 7.085], [4.111, 5.93, 5.782], [8.01, 3.851, 10.299], [6.579, 3.515, 7.562], [9.825, 9.668, 13.09], [0.614, 1.053, 9.661], [3.907, 5.214, 11.539], [0.241, 9.475, 11.818], [8.648, 8.744, 9.779], [4.159, 5.885, 7.406], [8.142, 3.76, 7.284], [2.794, 3.078, 8.654], [3.752, 3.32, 13.55], [2.507, 4.374, 11.328], [10.121, 5.062, 12.513], [8.94, 2.442, 6.684], [2.239, 0.499, 5.969], [9.228, 8.556, 6.626], [8.087, 7.658, 5.857], [5.133, 6.892, 8.249], [8.111, 5.044, 6.259], [3.501, 2.99, 5.821], [4.367, 2.756, 8.854], [4.866, 2.257, 6.311], [0.549, 0.573, 11.141], [2.849, 6.98, 5.463], [6.501, 4.485, 10.444], [3.508, 9.333, 8.144], [3.264, 0.193, 7.25], [6.653, 6.576, 7.801], [2.259, 8.384, 7.681], [7.787, 7.678, 10.638], [1.114, 5.0, 11.794], [2.912, 3.004, 12.121], [4.563, 10.005, 11.028], [0.204, 7.961, 6.169], [2.352, 4.198, 9.7], [7.755, 2.225, 10.428], [6.087, 6.379, 12.169], [5.526, 8.74, 11.181], [5.313, 3.768, 13.518], [8.663, 4.085, 8.795], [6.898, 0.94, 9.931], [3.596, 9.805, 9.699], [9.073, 4.308, 11.416], [5.385, 5.54, 10.953], [1.89, 1.774, 9.146], [10.127, 4.309, 13.931], [9.102, 10.183, 6.374], [2.8, 1.732, 5.038], [9.939, 0.973, 8.603], [10.267, 8.041, 23.535], [6.702, 7.6, 18.168], [8.275, 3.363, 15.876], [6.766, 2.793, 23.537], [1.352, 5.188, 20.24], [1.519, 4.086, 23.909], [3.266, 1.318, 22.148], [6.881, 10.413, 18.43], [10.265, 9.292, 21.951], [3.267, 2.792, 23.535], [5.182, 1.201, 18.593], [10.26, 8.989, 19.81], [3.985, 2.806, 18.007], [8.417, 6.521, 18.563], [8.517, 1.647, 23.962], [3.266, 6.569, 22.15], [6.768, 6.568, 22.149], [8.515, 9.336, 23.909], [8.517, 5.456, 22.437], [8.573, 10.427, 20.37], [10.268, 6.57, 22.146], [1.516, 1.645, 23.96], [1.308, 1.186, 18.513], [6.745, 5.029, 18.226], [1.663, 2.721, 19.761], [10.248, 3.856, 19.798], [3.267, 8.042, 23.537], [5.016, 1.646, 23.961], [10.188, 10.4, 18.321], [1.535, 7.999, 19.952], [10.266, 1.319, 22.149], [2.995, 4.638, 14.182], [8.779, 6.452, 15.87], [5.017, 6.896, 23.961], [4.96, 6.445, 18.45], [6.766, 9.291, 21.953], [10.266, 4.043, 21.955], [4.999, 10.391, 20.254], [6.7, 8.974, 19.825], [8.537, 1.188, 18.828], [6.768, 8.041, 23.536], [1.51, 10.476, 20.258], [1.786, 1.802, 16.657], [5.012, 4.086, 23.91], [8.513, 4.088, 23.911], [3.387, 7.744, 18.054], [6.767, 1.319, 22.15], [5.054, 5.215, 20.226], [8.519, 6.895, 23.962], [5.016, 0.205, 22.437], [8.444, 7.908, 20.088], [10.129, 2.391, 18.325], [3.266, 4.042, 21.952], [3.427, 3.78, 19.808], [6.809, 3.821, 19.895], [1.515, 0.206, 22.434], [5.117, 2.609, 20.186], [5.016, 5.456, 22.437], [5.016, 9.336, 23.91], [8.515, 0.207, 22.436], [6.766, 4.041, 21.954], [3.473, 2.158, 14.593], [3.259, 9.057, 19.727], [1.515, 9.336, 23.908], [9.785, 4.98, 18.13], [8.48, 5.246, 20.28], [3.267, 9.29, 21.952], [10.267, 2.792, 23.537], [9.71, 4.731, 15.957], [1.516, 5.456, 22.437], [1.515, 6.896, 23.962], [8.531, 2.668, 20.249], [6.91, 2.427, 18.343], [1.453, 6.453, 18.345], [1.159, 5.171, 16.393], [4.683, 5.981, 14.158], [4.909, 5.353, 16.219], [6.733, 1.244, 13.714], [3.277, 0.09, 18.246], [9.047, 7.857, 14.224], [6.277, 3.504, 16.516], [0.514, 1.641, 14.104], [3.265, 5.15, 18.337], [2.855, 3.922, 16.382], [3.726, 10.22, 12.368], [2.28, 9.814, 14.54], [3.4, 0.5, 15.984], [4.965, 7.864, 20.007], [5.401, 1.261, 16.464], [10.073, 7.651, 18.214]]}, "structure_after_r2SCAN": {"cell_angstrom": [10.5, 10.5, 29.0], "elements": "O O Si O O O O O O O Si O O O Si Si O O Si Si O O Si Si O O Si O Si Si O Si Si Si Si Si O Si Si O Si O Si O O O O O Si O O O O O O Si O O O O O O O Si O O Si O O O O O Hf O O Hf O O O O O Hf Hf Hf O Hf O O O O Hf O O O Hf O O Hf Hf O O O O O O O Hf O O O Hf Hf Hf O O O O O O O O Hf O O O Hf Hf Hf O Hf O Hf O O Hf O O O O Hf Hf Hf O O O Y O Y O Rb O Y Y Rb O Y O O Y O O O", "tags": "010111010010110100001001011111000111000000000101000011110111110111111000211212212211112222212211112211211212211121122121221121121222211211221221111111111111111111", "positions_angstrom": [[8.918, 8.432, 8.217], [3.688, 7.736, 13.438], [9.775, 1.052, 6.983], [7.847, 10.151, 9.946], [1.624, 8.706, 12.004], [5.576, 0.745, 10.894], [4.837, 8.443, 7.815], [9.664, 6.613, 12.688], [6.283, 1.078, 8.431], [0.777, 1.049, 6.396], [6.669, 7.847, 11.829], [5.702, 6.305, 5.386], [10.087, 8.819, 10.412], [4.948, 6.554, 9.764], [7.134, 6.383, 6.259], [2.776, 9.001, 13.163], [3.78, 4.45, 5.132], [2.109, 9.531, 5.271], [1.842, 8.138, 6.112], [5.511, 2.351, 7.785], [7.181, 8.412, 13.21], [2.535, 3.349, 7.085], [4.111, 5.93, 5.782], [7.956, 3.849, 10.279], [6.579, 3.515, 7.562], [9.792, 9.625, 13.038], [0.605, 1.068, 9.675], [3.838, 5.215, 11.483], [0.215, 9.419, 11.784], [8.614, 8.724, 9.778], [4.159, 5.885, 7.406], [8.142, 3.76, 7.284], [2.794, 3.078, 8.654], [3.577, 3.2, 13.387], [2.425, 4.391, 11.248], [10.048, 5.074, 12.471], [8.94, 2.442, 6.684], [2.239, 0.499, 5.969], [9.228, 8.556, 6.626], [8.087, 7.658, 5.857], [5.133, 6.892, 8.249], [8.111, 5.044, 6.259], [3.501, 2.99, 5.821], [4.367, 2.756, 8.854], [4.866, 2.257, 6.311], [0.535, 0.527, 11.125], [2.849, 6.98, 5.463], [6.431, 4.452, 10.371], [3.508, 9.333, 8.144], [3.264, 0.193, 7.25], [6.653, 6.576, 7.801], [2.259, 8.384, 7.681], [7.734, 7.64, 10.582], [1.015, 4.983, 11.694], [2.822, 2.954, 11.894], [4.541, 9.979, 11.03], [0.204, 7.961, 6.169], [2.319, 4.26, 9.605], [7.732, 2.22, 10.401], [6.053, 6.335, 12.126], [5.499, 8.708, 11.126], [5.141, 3.631, 13.406], [8.663, 4.085, 8.795], [6.875, 0.926, 9.944], [3.584, 9.811, 9.684], [8.978, 4.359, 11.382], [5.331, 5.503, 10.924], [1.87, 1.794, 9.139], [9.995, 4.251, 13.833], [9.102, 10.183, 6.374], [2.8, 1.732, 5.038], [9.939, 0.973, 8.603], [9.943, 8.006, 23.334], [6.378, 7.568, 17.999], [7.997, 3.242, 15.662], [6.443, 2.758, 23.336], [1.03, 5.148, 20.026], [1.196, 4.051, 23.708], [2.943, 1.282, 21.947], [6.572, 10.377, 18.229], [9.942, 9.257, 21.75], [2.943, 2.756, 23.334], [4.879, 1.169, 18.439], [9.941, 8.956, 19.611], [3.71, 2.776, 17.803], [8.096, 6.488, 18.397], [8.193, 1.612, 23.761], [2.943, 6.533, 21.949], [6.444, 6.532, 21.948], [8.192, 9.301, 23.708], [8.194, 5.42, 22.236], [8.259, 10.38, 20.153], [9.944, 6.535, 21.945], [1.192, 1.61, 23.759], [0.99, 1.15, 18.314], [6.434, 4.998, 18.035], [1.364, 2.689, 19.538], [9.944, 3.816, 19.62], [2.943, 8.007, 23.336], [4.693, 1.61, 23.76], [9.867, 10.362, 18.085], [1.214, 7.963, 19.747], [9.943, 1.284, 21.948], [2.805, 4.538, 13.963], [8.482, 6.33, 15.676], [4.694, 6.86, 23.76], [4.647, 6.422, 18.315], [6.442, 9.256, 21.752], [9.942, 4.007, 21.754], [4.69, 10.349, 20.053], [6.389, 8.945, 19.645], [8.228, 1.159, 18.638], [6.444, 8.005, 23.335], [1.177, 10.438, 20.033], [1.504, 1.775, 16.462], [4.689, 4.051, 23.709], [8.19, 4.052, 23.71], [3.088, 7.721, 17.877], [6.443, 1.283, 21.948], [4.74, 5.172, 20.031], [8.196, 6.86, 23.761], [4.693, 0.17, 22.235], [8.131, 7.867, 19.898], [9.822, 2.365, 18.12], [2.943, 4.006, 21.75], [3.117, 3.752, 19.621], [6.502, 3.787, 19.713], [1.192, 0.171, 22.233], [4.798, 2.569, 20.004], [4.693, 5.421, 22.236], [4.692, 9.3, 23.709], [8.192, 0.172, 22.235], [6.443, 4.005, 21.752], [3.186, 2.024, 14.36], [2.937, 9.023, 19.552], [1.191, 9.301, 23.706], [9.464, 4.94, 17.944], [8.165, 5.199, 20.079], [2.943, 9.255, 21.751], [9.943, 2.756, 23.336], [9.415, 4.628, 15.852], [1.192, 5.421, 22.236], [1.192, 6.86, 23.76], [8.224, 2.624, 20.051], [6.601, 2.391, 18.168], [1.153, 6.429, 18.153], [0.867, 5.121, 16.211], [4.518, 5.866, 14.024], [4.618, 5.24, 16.029], [6.568, 1.065, 13.83], [2.977, 0.071, 18.071], [8.996, 7.843, 14.224], [5.992, 3.44, 16.35], [0.257, 1.596, 14.028], [2.958, 5.12, 18.138], [2.577, 3.89, 16.207], [3.686, 10.171, 12.355], [2.113, 9.667, 14.437], [3.147, 0.463, 15.852], [4.648, 7.825, 19.845], [5.13, 1.226, 16.276], [9.749, 7.618, 18.0]]}, "run_times": ["melt and quench of 2 cells with the learned potential PET-MAD, 64 runs (162 atoms): 2,376 to 4,956 s each on 4 vCPUs (AMD EPYC, Intel Xeon).", "r²SCAN relaxation, 126 runs (162 atoms): 130 to 880 s each on 16 vCPUs (AMD EPYC, Intel Xeon).", "HSE06 single point, 4 runs (162 atoms): 788 to 1,684 s each on 16 vCPUs (Intel Xeon)."]}